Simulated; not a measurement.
{"material": "amorphous Ti₆₉Nb₁₉Hf₁₂ oxide", "nominal_atomic_percent": {"Hf": 3.88, "Nb": 6.14, "O": 67.69, "Ti": 22.29}, "how_its_cells_were_made": "The learned potential PET-MAD-S 1.6 cooled 6 melts of about 98 atoms (starting temperature 2900 to 3200 K) at 64 to 70 K/ps, with its pressure corrected to DFT's, to 45% of their starting temperature, and then to 300 K in a few ps. VASP, in r²SCAN+rVV10 without spin, then relaxed each glass's atoms and volume at 0 K. Springs kept the hot anions from pairing. So fast a quench leaves more disorder than a real glass has, and the composition may really crystallise or unmix.", "cell": "Number 3 of 6. One cell's values scatter about the glass's.", "atoms_in_the_cell": {"Hf": 4, "Nb": 6, "O": 67, "Ti": 22}, "structure": {"method": "A learned potential's quench, last relaxed in r²SCAN+rVV10 by our DFT code.", "cubic_cell_side_angstrom": 10.499, "positions_angstrom": {"Hf": [[7.0, 5.89, 9.07], [8.92, 1.73, 3.13], [5.97, 4.06, 4.68], [9.98, 4.51, 5.1]], "Nb": [[6.39, 9.79, 3.44], [5.54, 3.15, 7.95], [1.19, 9.11, 9.69], [3.87, 4.64, 1.93], [0.16, 5.92, 8.05], [2.85, 4.99, 5.48]], "O": [[5.71, 9.55, 8.3], [5.45, 0.51, 4.79], [9.57, 3.43, 10.33], [2.09, 10.05, 8.38], [1.48, 2.51, 10.44], [4.44, 2.69, 3.73], [9.64, 0.38, 1.61], [6.45, 7.79, 3.01], [7.98, 0.01, 3.93], [2.63, 0.86, 2.45], [3.48, 5.39, 0.12], [8.38, 6.72, 1.82], [1.37, 2.16, 7.3], [7.04, 2.5, 3.69], [5.19, 5.06, 8.39], [10.15, 4.11, 7.2], [0.01, 0.32, 6.4], [5.88, 4.35, 2.38], [4.08, 5.17, 3.9], [4.31, 4.01, 6.09], [2.19, 4.02, 2.14], [2.52, 0.88, 5.2], [5.25, 8.77, 0.38], [7.85, 8.08, 10.08], [10.28, 8.48, 0.71], [7.5, 0.65, 6.9], [4.14, 6.89, 5.82], [1.4, 8.66, 5.89], [4.37, 8.93, 3.74], [10.04, 3.32, 2.48], [1.51, 10.5, 0.57], [3.97, 7.26, 8.74], [4.31, 2.83, 1.09], [6.01, 6.3, 0.23], [6.67, 3.44, 6.49], [7.28, 3.9, 9.07], [2.43, 8.09, 0.36], [0.45, 5.72, 0.99], [9.0, 6.06, 8.79], [7.65, 2.2, 1.25], [3.59, 3.27, 8.7], [8.66, 7.72, 4.66], [10.07, 6.04, 3.59], [1.43, 3.73, 5.05], [9.35, 1.85, 8.49], [7.39, 9.55, 1.61], [6.57, 7.01, 7.45], [1.97, 6.46, 4.45], [4.78, 1.54, 7.15], [4.0, 0.54, 10.13], [6.38, 8.9, 5.61], [0.94, 7.51, 8.66], [9.58, 2.51, 5.03], [4.12, 6.71, 2.09], [8.09, 4.71, 4.46], [6.08, 1.9, 9.39], [6.28, 6.16, 4.68], [0.34, 0.85, 3.72], [0.57, 8.5, 3.1], [1.18, 4.69, 9.17], [5.42, 0.62, 2.35], [9.99, 9.95, 9.25], [10.28, 6.35, 6.16], [3.99, 9.44, 6.57], [2.29, 5.53, 7.19], [7.72, 0.33, 9.78], [8.81, 8.81, 7.26]], "Ti": [[0.58, 7.51, 4.75], [8.05, 2.36, 9.84], [8.76, 9.65, 0.28], [3.89, 1.03, 3.83], [0.45, 3.84, 1.03], [7.72, 7.91, 6.25], [3.99, 7.34, 0.24], [0.73, 1.75, 5.47], [6.81, 7.77, 1.02], [5.76, 0.17, 6.61], [2.88, 1.51, 0.64], [10.24, 7.01, 1.89], [0.77, 10.26, 2.31], [3.28, 4.96, 8.8], [4.71, 7.19, 3.89], [6.04, 2.5, 2.1], [0.41, 2.94, 8.55], [4.77, 7.82, 7.23], [5.7, 10.45, 9.82], [9.1, 0.13, 7.58], [7.91, 6.4, 3.65], [2.29, 10.04, 6.56]]}}, "density": {"method": "The volume that VASP's r²SCAN+rVV10 gave after the learned potential's quench.", "known_error": "It was 4% from the measured density (root mean square) in 45 oxide glasses and dense films.", "g_per_cm3": 4.87}, "thermal_conductivity": {"method": "Calculated by the harmonic theory of Allen and Feldman, in r²SCAN+rVV10 without spin, by our plane-wave PAW DFT code. That relaxed the cell's atoms again at its volume, to 0.003 eV/Å, and found its force constants by perturbation theory, at 500 eV and Γ. They were interpolated to 4×4×4 wavevectors, with the long-ranged forces of the Born charges. A mode's diffusivity sums its couplings to the others by the heat flux, and we gave that sum's delta function a Gaussian's standard deviation of 1.2 meV, which is four spacings of the lower half of the modes. The modes have Bose–Einstein statistics, and the structure is frozen at every temperature. Anharmonicity, the long free paths of sound waves, any electrons' heat and a film's interfaces are left out.", "known_error": "It usually reads low, and it failed its check on films. For about 55 bulk oxide glasses at room temperature, it gave a median 0.8 of the measured value, and 0.65 to 1.1 for eight in ten. About a quarter of those were measured as diffusivities, which we multiplied by our own heat capacities. For 19 oxide and nitride films the median was 0.8 too, but that range was 0.5 to 1.6, and it predicted the changes between one laboratory's films no better than assuming none. In–Zn and In–Ga–Zn oxides read 0.45 to 0.75, and no oxide of Hf or Zr could be checked. Other temperatures are nearly unchecked, and the cold values can be much lower still, as Si₃N₄'s was at 100 K.", "at_300_k_w_per_m_k": 1.03, "along_x_y_and_z_at_300_k_w_per_m_k": [1.04, 1.0, 1.06], "by_temperature_w_per_m_k": {"100 K": 0.459, "150 K": 0.672, "200 K": 0.831, "250 K": 0.948, "300 K": 1.03, "400 K": 1.14, "500 K": 1.21, "600 K": 1.24}}, "dielectric_response": {"method": "Perturbation theory in r²SCAN+rVV10 by our DFT code, on a shifted 2×2×2 mesh, with the ions' part from the harmonic modes at Γ. One soft mode can dominate that part in a cell.", "known_error": "These weren't themselves checked against measurements. In 356 oxide cells both constants were a median 2% above those of a method in VASP, whose static constant erred by about 25% against measured oxides. That one was 1.6 to 1.8 times too high for five of nine films with much La or Zr, and only 0.4 to 0.6 of the four highest measured constants, those of Nb₂O₅, SrTa₂O₆, LaLuO₃ and a bismuth borate.", "electronic_dielectric_constant": 5.32, "static_dielectric_constant": 27.7, "mean_born_charges_e": {"Hf": 5.5, "Nb": 6.43, "O": -2.61, "Ti": 5.21}}, "run_times": ["r²SCAN+rVV10 relaxation, perturbation theory with a field and Allen–Feldman sums in our DFT code (99 atoms): 509 s on 16 vCPUs (AMD EPYC)."]}